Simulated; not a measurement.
{"series": "Grain boundaries in Zr (hcp): symmetric tilt about [0001]", "what_changes": "the tilt angle, which is 0° on (11-20)", "about": "These values are gathered from the members' own records, and the series may have further members that aren't given here. A pair of members is compared in the methods that have both. The methods disagree on it if two put it in opposite orders, each by more than any stated margin, and it's otherwise too close to tell if one is within that margin. Signs are counted likewise. A percentage is null where the mean size is within the margin. Agreement between methods doesn't show that they're right.", "quantities": [{"quantity": "the boundary's energy, in J/m²", "methods_and_checks": ["DFT at 0 K in the DFT code, on the lowest form that a search with potentials found, but for any that was set aside. r²SCAN relaxed it, and PBEsol and RPBE are single points, scaled to their own bulk volumes. The parted faces keep the boundary's repeat, with no larger reconstruction, and may keep part of the boundary. This sort missed its lab check, of clean boundaries in metals. The median of three of our higher-energy boundaries stood for a polycrystal. The energies were measured hot, and ours are at 0 K. Works of separation are unchecked."], "members": [{"member": "13.2°, Σ19 (32-50)[0001] symmetric tilt boundary", "note": "In our r²SCAN single points the ω phase lies about 15 meV an atom below hcp, so an ω-like core would be favoured. Few or none of the search's random starts led straight to this form, so a lower one may well exist. A lower candidate was set aside, since its grains had distorted to their middles or its relaxation hadn't ended. With all its atoms free, the cleaved cell's thin grains or its second boundary changed, and r²SCAN's work of separation was 2.81 J/m². So the half of it around that boundary was held, which can leave the work a few per cent high. The grains are distorted even in their middles (an atom's neighbours lie up to 0.20 Å from their places), so the two boundaries interact. ", "r²SCAN": 0.505, "PBEsol": 0.462, "RPBE": 0.47}, {"member": "21.8°, Σ7 (21-30)[0001] symmetric tilt boundary", "note": "In our r²SCAN single points the ω phase lies about 15 meV an atom below hcp, so an ω-like core would be favoured. Few or none of the search's random starts led straight to this form, so a lower one may well exist. With all its atoms free, the cleaved cell's thin grains or its second boundary changed, and r²SCAN's work of separation was 2.61 J/m². So the half of it around that boundary was held, which can leave the work a few per cent high. The grains are distorted even in their middles (an atom's neighbours lie up to 0.22 Å from their places), so the two boundaries interact. ", "r²SCAN": 0.507, "PBEsol": 0.462, "RPBE": 0.485}, {"member": "32.2°, Σ13 (31-40)[0001] symmetric tilt boundary", "note": "In our r²SCAN single points the ω phase lies about 15 meV an atom below hcp, so an ω-like core would be favoured. With all its atoms free, the cleaved cell's thin grains or its second boundary changed, and r²SCAN's work of separation was 2.62 J/m². So the half of it around that boundary was held, which can leave the work a few per cent high. The grains are distorted even in their middles (an atom's neighbours lie up to 0.17 Å from their places), so the two boundaries interact. 53% of the cell's atoms fit neither grain, so this is a wide layer, perhaps of another phase, whose energy needn't be a sharp boundary's and may depend on the cell.", "r²SCAN": 0.5, "PBEsol": 0.459, "RPBE": 0.493}, {"member": "38.2°, Σ7 (41-50)[0001] symmetric tilt boundary", "note": "In our r²SCAN single points the ω phase lies about 15 meV an atom below hcp, so an ω-like core would be favoured. Few or none of the search's random starts led straight to this form, so a lower one may well exist. With all its atoms free, the cleaved cell's thin grains or its second boundary changed, and r²SCAN's work of separation was 2.58 J/m². So the half of it around that boundary was held, which can leave the work a few per cent high. The grains are distorted even in their middles (an atom's neighbours lie up to 0.31 Å from their places), so the two boundaries interact. 69% of the cell's atoms fit neither grain, so this is a wide layer, perhaps of another phase, whose energy needn't be a sharp boundary's and may depend on the cell.", "r²SCAN": 0.525, "PBEsol": 0.451, "RPBE": 0.518}], "agreement": {"margin": 0.02, "all methods": {"on_each_member's_sign": {"agree": 4, "disagree": 0}, "on_each_pair's_order": {"agree": 0, "disagree": 0, "too_close_to_tell": 6}}, "PBEsol against r²SCAN": {"on_each_member's_sign": {"agree": 4, "disagree": 0}, "on_each_pair's_order": {"agree": 0, "disagree": 0, "too_close_to_tell": 6}, "mean_difference": -0.0507, "mean_absolute_difference_as_percent_of_the_mean_size": 10.0, "mean_absolute_difference_in_changes_between_members_as_percent_of_their_mean_size": null}, "RPBE against r²SCAN": {"on_each_member's_sign": {"agree": 4, "disagree": 0}, "on_each_pair's_order": {"agree": 1, "disagree": 0, "too_close_to_tell": 5}, "mean_difference": -0.0178, "mean_absolute_difference_as_percent_of_the_mean_size": 3.5, "mean_absolute_difference_in_changes_between_members_as_percent_of_their_mean_size": null}}}, {"quantity": "the work of separation, in J/m²", "methods_and_checks": ["DFT at 0 K in the DFT code, on the lowest form that a search with potentials found, but for any that was set aside. r²SCAN relaxed it, and PBEsol and RPBE are single points, scaled to their own bulk volumes. The parted faces keep the boundary's repeat, with no larger reconstruction, and may keep part of the boundary. This sort missed its lab check, of clean boundaries in metals. The median of three of our higher-energy boundaries stood for a polycrystal. The energies were measured hot, and ours are at 0 K. Works of separation are unchecked."], "members": [{"member": "13.2°, Σ19 (32-50)[0001] symmetric tilt boundary", "note": "In our r²SCAN single points the ω phase lies about 15 meV an atom below hcp, so an ω-like core would be favoured. Few or none of the search's random starts led straight to this form, so a lower one may well exist. A lower candidate was set aside, since its grains had distorted to their middles or its relaxation hadn't ended. With all its atoms free, the cleaved cell's thin grains or its second boundary changed, and r²SCAN's work of separation was 2.81 J/m². So the half of it around that boundary was held, which can leave the work a few per cent high. The grains are distorted even in their middles (an atom's neighbours lie up to 0.20 Å from their places), so the two boundaries interact. ", "r²SCAN": 3.13, "PBEsol": 3.35, "RPBE": 2.73}, {"member": "21.8°, Σ7 (21-30)[0001] symmetric tilt boundary", "note": "In our r²SCAN single points the ω phase lies about 15 meV an atom below hcp, so an ω-like core would be favoured. Few or none of the search's random starts led straight to this form, so a lower one may well exist. With all its atoms free, the cleaved cell's thin grains or its second boundary changed, and r²SCAN's work of separation was 2.61 J/m². So the half of it around that boundary was held, which can leave the work a few per cent high. The grains are distorted even in their middles (an atom's neighbours lie up to 0.22 Å from their places), so the two boundaries interact. ", "r²SCAN": 3.18, "PBEsol": 3.4, "RPBE": 2.76}, {"member": "32.2°, Σ13 (31-40)[0001] symmetric tilt boundary", "note": "In our r²SCAN single points the ω phase lies about 15 meV an atom below hcp, so an ω-like core would be favoured. With all its atoms free, the cleaved cell's thin grains or its second boundary changed, and r²SCAN's work of separation was 2.62 J/m². So the half of it around that boundary was held, which can leave the work a few per cent high. The grains are distorted even in their middles (an atom's neighbours lie up to 0.17 Å from their places), so the two boundaries interact. 53% of the cell's atoms fit neither grain, so this is a wide layer, perhaps of another phase, whose energy needn't be a sharp boundary's and may depend on the cell.", "r²SCAN": 3.26, "PBEsol": 3.48, "RPBE": 2.82}, {"member": "38.2°, Σ7 (41-50)[0001] symmetric tilt boundary", "note": "In our r²SCAN single points the ω phase lies about 15 meV an atom below hcp, so an ω-like core would be favoured. Few or none of the search's random starts led straight to this form, so a lower one may well exist. With all its atoms free, the cleaved cell's thin grains or its second boundary changed, and r²SCAN's work of separation was 2.58 J/m². So the half of it around that boundary was held, which can leave the work a few per cent high. The grains are distorted even in their middles (an atom's neighbours lie up to 0.31 Å from their places), so the two boundaries interact. 69% of the cell's atoms fit neither grain, so this is a wide layer, perhaps of another phase, whose energy needn't be a sharp boundary's and may depend on the cell.", "r²SCAN": 3.37, "PBEsol": 3.57, "RPBE": 2.92}], "agreement": {"margin": 0.04, "all methods": {"on_each_member's_sign": {"agree": 4, "disagree": 0}, "on_each_pair's_order": {"agree": 5, "disagree": 0, "too_close_to_tell": 1}}, "PBEsol against r²SCAN": {"on_each_member's_sign": {"agree": 4, "disagree": 0}, "on_each_pair's_order": {"agree": 6, "disagree": 0}, "mean_difference": 0.215, "mean_absolute_difference_as_percent_of_the_mean_size": 6.6, "mean_absolute_difference_in_changes_between_members_as_percent_of_their_mean_size": 7.5}, "RPBE against r²SCAN": {"on_each_member's_sign": {"agree": 4, "disagree": 0}, "on_each_pair's_order": {"agree": 5, "disagree": 0, "too_close_to_tell": 1}, "mean_difference": -0.428, "mean_absolute_difference_as_percent_of_the_mean_size": 13.2, "mean_absolute_difference_in_changes_between_members_as_percent_of_their_mean_size": 21.3}}}, {"quantity": "the excess volume, in Å³/Å²", "methods_and_checks": ["DFT at 0 K in the DFT code, on the lowest form that a search with potentials found, but for any that was set aside. r²SCAN relaxed it, and PBEsol and RPBE are single points, scaled to their own bulk volumes. The parted faces keep the boundary's repeat, with no larger reconstruction, and may keep part of the boundary. This sort missed its lab check, of clean boundaries in metals. The median of three of our higher-energy boundaries stood for a polycrystal. The energies were measured hot, and ours are at 0 K. Works of separation are unchecked."], "members": [{"member": "13.2°, Σ19 (32-50)[0001] symmetric tilt boundary", "note": "In our r²SCAN single points the ω phase lies about 15 meV an atom below hcp, so an ω-like core would be favoured. Few or none of the search's random starts led straight to this form, so a lower one may well exist. A lower candidate was set aside, since its grains had distorted to their middles or its relaxation hadn't ended. With all its atoms free, the cleaved cell's thin grains or its second boundary changed, and r²SCAN's work of separation was 2.81 J/m². So the half of it around that boundary was held, which can leave the work a few per cent high. The grains are distorted even in their middles (an atom's neighbours lie up to 0.20 Å from their places), so the two boundaries interact. ", "r²SCAN": 0.04}, {"member": "21.8°, Σ7 (21-30)[0001] symmetric tilt boundary", "note": "In our r²SCAN single points the ω phase lies about 15 meV an atom below hcp, so an ω-like core would be favoured. Few or none of the search's random starts led straight to this form, so a lower one may well exist. With all its atoms free, the cleaved cell's thin grains or its second boundary changed, and r²SCAN's work of separation was 2.61 J/m². So the half of it around that boundary was held, which can leave the work a few per cent high. The grains are distorted even in their middles (an atom's neighbours lie up to 0.22 Å from their places), so the two boundaries interact. ", "r²SCAN": 0.02}, {"member": "32.2°, Σ13 (31-40)[0001] symmetric tilt boundary", "note": "In our r²SCAN single points the ω phase lies about 15 meV an atom below hcp, so an ω-like core would be favoured. With all its atoms free, the cleaved cell's thin grains or its second boundary changed, and r²SCAN's work of separation was 2.62 J/m². So the half of it around that boundary was held, which can leave the work a few per cent high. The grains are distorted even in their middles (an atom's neighbours lie up to 0.17 Å from their places), so the two boundaries interact. 53% of the cell's atoms fit neither grain, so this is a wide layer, perhaps of another phase, whose energy needn't be a sharp boundary's and may depend on the cell.", "r²SCAN": 0.06}, {"member": "38.2°, Σ7 (41-50)[0001] symmetric tilt boundary", "note": "In our r²SCAN single points the ω phase lies about 15 meV an atom below hcp, so an ω-like core would be favoured. Few or none of the search's random starts led straight to this form, so a lower one may well exist. With all its atoms free, the cleaved cell's thin grains or its second boundary changed, and r²SCAN's work of separation was 2.58 J/m². So the half of it around that boundary was held, which can leave the work a few per cent high. The grains are distorted even in their middles (an atom's neighbours lie up to 0.31 Å from their places), so the two boundaries interact. 69% of the cell's atoms fit neither grain, so this is a wide layer, perhaps of another phase, whose energy needn't be a sharp boundary's and may depend on the cell.", "r²SCAN": 0.08}]}]}